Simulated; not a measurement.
{"material": "NiGe on 4H-SiC(000-1)", "family": "contacts to silicon carbide", "design": {"semiconductor": "4H-SiC", "face": "(000-1)", "contact": "NiGe"}, "name": "NiGe on 4H-SiC(000-1)", "semiconductor": "4H-SiC", "semiconductor_face": "(000-1)", "contact": "NiGe", "contact_structure": "MnP type", "contact_space_group": "Pnma", "spin": "none, so any magnetic order is left out", "terminating_element": null, "segregated_element": null, "method": "Periodic cells of alternating semiconductor and contact, each with two interfaces and its own orientation of the contact, which takes the strain. The learned potential PET-MAD chose each cell's endings and arrangement. Our DFT code then relaxed all but the semiconductor's middle in r²SCAN (PAW, 480 eV). A barrier joins r²SCAN's Fermi level to the bulk's HSE06 band edges through the electrostatic potential in that middle, with spin–orbit coupling in the valence edge. It is the named face's, and the interface energy is the mean of that face's and the opposite one's. The interface energy is against the bulk semiconductor and the strained contact, whose strain energy is the learned potential's, at the chemical potentials given, which are in the middle of any range that is left free, and against the pure element for any added atoms. That with no reservoir has each cell at the potentials that favour it least, of those that the two crystals allow. A relaxation has settled once its forces are under 0.12 eV/Å and the next step promises under 0.03 eV, or once they are under 0.35 eV/Å and two steps have gained under 0.03 eV.", "check_against_measurements": {"summary": "This method failed its comparison with measurements on such contacts. Against 8 published barriers of cleanly laid or reacted contacts on bare 6H-SiC, it was 0.39 eV off (root mean square), and 0.18 eV too high on average. Seven more, on oxygen-covered 3C-SiC, were 0.71 eV too low. Over all 15, the difference between two contacts was 0.51 eV off, which is worse than the 0.41 eV of predicting none, and had the right sign in only 12 of 23 pairs that differ by 0.2 eV or more. Most compounds, and interface energies, are unchecked. The calculated gaps are 0.11 to 0.14 eV under the measured ones in Hara's thesis (Kyoto University). So these values are this method's, and aren't known to be a real contact's.", "properties": {}}, "notes": ["on this polar face the barrier is rough, as the potential's slope in the semiconductor's middle is followed in a straight line to the face", "every interface is clean and at 0 K; the search lets the outer 3 to 4 Å of each crystal mix, which for a reactive metal can take up most or all of the contact, as that may be only 11 Å thick", "the search is short and can miss the lowest arrangement, and the barriers have no image lowering or band bending", "the k-mesh is shifted to leave out the zone's centre, so states at a band's very edge aren't sampled; a negative barrier means that the Fermi level lies in the band, and its size is rough", "VASP supplied the band edges' small steps from the k-mesh to the true extrema, and the spin–orbit shift", "the search could add or remove outer atoms, so the element that meets the contact needn't be the one that usually ends this face"], "electron_barrier_eV": 1.27, "hole_barrier_eV": 1.87, "hse06_band_gap_eV": 3.14, "interface_energy_J_per_m2": 1.72, "interface_energy_with_no_reservoir_J_per_m2": 2.32, "values_are": "means over the cells", "cells_without_a_result": 0, "barrier_standard_error_eV": 0.26, "barrier_standard_error_is": "from these cells' scatter", "chemical_potentials_against_the_elements_eV": {"Si": -0.36, "C": -0.36, "Ni": -0.26, "Ge": -0.26}, "cells": [{"contact_face": "(010)", "contact_strains_percent": [6.0, 0.3], "area_angstrom2": 32.8, "formula": "C32Ge17Ni21Si36", "electron_barrier_eV": 1.01, "hole_barrier_eV": 2.13, "interface_energy_J_per_m2": 1.66, "rough_electron_barrier_at_the_opposite_face_eV": 1.2, "k_mesh": [6, 4, 1], "largest_force_eV_per_angstrom": 0.058, "relaxation_settled": true, "thickest_mixed_layer_angstrom": 0.0, "contact_atoms": 38, "contact_atoms_over_3.6_angstrom_from_the_semiconductors": 24, "structure_from_the_learned_potential": {"lattice_angstrom": [[4.614, 2.664, 0.0], [-3.076, 5.327, 0.0], [-1.439, 0.821, 37.164]], "species": ["Ge", "Ge", "Ni", "Ni", "Ni", "Ni", "Ge", "Ge", "Ni", "Ni", "Si", "Si", "Si", "Si", "C", "C", "C", "C", "Si", "Si", "Si", "Si", "C", "C", "C", "C", "Si", "Si", "Si", "Si", "C", "C", "C", "C", "Si", "Si", "Si", "Si", "C", "C", "C", "C", "Si", "Si", "Si", "Si", "C", "C", "C", "C", "Si", "Si", "Si", "Si", "C", "C", "C", "C", "Si", "Si", "Si", "Si", "C", "C", "C", "C", "Si", "Si", "Si", "Si", "C", "C", "C", "C", "Si", "Si", "Si", "Si", "Ni", "Ni", "Ni", "Ge", "Ge", "Ni", "Ni", "Ge", "Ni", "Ge", "Ni", "Ge", "Ge", "Ni", "Ge", "Ni", "Ni", "Ge", "Ni", "Ge", "Ge", "Ni", "Ge", "Ni", "Ni", "Ge", "Ni", "Ge"], "cartesian_positions_angstrom": [[2.204, 4.455, -14.416], [-1.203, 5.004, -14.419], [2.42, 1.963, -14.347], [-0.164, 1.114, -14.341], [0.581, 5.037, -12.794], [-1.497, 3.317, -12.785], [0.692, 2.687, -12.783], [1.131, 7.243, -12.784], [-1.61, 5.874, -12.052], [2.751, 3.659, -12.051], [-1.545, 2.732, -10.463], [0.053, 5.291, -10.465], [1.528, 7.989, -10.34], [1.529, 2.66, -10.34], [-1.511, 6.208, -9.789], [3.08, 3.584, -9.787], [1.532, 6.223, -9.747], [0.002, 3.548, -9.746], [1.536, 6.217, -7.864], [-0.0, 3.553, -7.864], [-1.529, 6.207, -7.871], [3.07, 3.566, -7.87], [3.073, 1.785, -7.263], [0.004, 1.772, -7.264], [1.536, 4.444, -7.248], [-1.537, 4.439, -7.25], [-0.002, 7.108, -5.354], [0.002, 1.776, -5.355], [1.538, 4.442, -5.349], [-1.537, 4.442, -5.35], [1.536, 6.219, -4.727], [1.538, 0.89, -4.726], [3.078, 3.554, -4.726], [0.0, 3.552, -4.727], [1.538, 6.215, -2.832], [1.538, 0.888, -2.832], [3.076, 3.552, -2.832], [0.0, 3.552, -2.832], [3.076, 5.327, -2.209], [0.0, 5.327, -2.209], [0.0, 0.0, -2.209], [1.538, 2.664, -2.209], [3.076, 5.327, -0.315], [0.0, 5.327, -0.315], [0.0, 0.0, -0.315], [1.538, 2.664, -0.315], [1.538, 6.215, 0.315], [1.538, 0.888, 0.315], [3.076, 3.552, 0.315], [0.0, 3.552, 0.315], [1.538, 6.215, 2.203], [1.538, 0.888, 2.203], [3.076, 3.552, 2.203], [0.0, 3.552, 2.203], [0.0, 7.103, 2.826], [0.0, 1.776, 2.826], [1.538, 4.44, 2.826], [-1.538, 4.44, 2.826], [0.002, 7.105, 4.715], [-0.003, 1.772, 4.724], [1.538, 4.439, 4.719], [-1.536, 4.442, 4.712], [1.542, 6.22, 5.346], [1.546, 0.89, 5.355], [3.069, 3.544, 5.372], [-0.004, 3.55, 5.35], [1.55, 6.218, 7.225], [-0.011, 3.548, 7.229], [1.56, 0.898, 7.239], [3.057, 3.544, 7.27], [-3.055, 5.332, 7.848], [0.03, 5.327, 7.856], [3.064, 5.318, 7.867], [1.5, 2.661, 7.903], [0.25, 0.306, 9.68], [0.387, 5.196, 9.722], [2.861, 5.183, 9.764], [0.998, 2.583, 9.777], [-0.494, 3.698, 11.081], [-1.051, 6.205, 11.078], [1.63, 6.711, 11.16], [2.907, 3.038, 11.227], [0.622, 5.19, 12.748], [2.977, 4.714, 12.826], [1.057, 2.777, 12.834], [0.438, 0.539, 12.844], [1.708, 6.721, 14.343], [2.782, 2.908, 14.45], [-0.877, 5.96, 14.515], [-0.617, 3.457, 14.417], [0.409, 0.452, 16.099], [3.01, 4.618, 16.096], [0.768, 5.281, 16.102], [0.99, 2.756, 16.086], [1.739, 6.745, 17.792], [2.762, 2.889, 17.759], [-0.871, 5.934, 17.732], [-0.616, 3.432, 17.753], [0.45, 0.49, 19.438], [2.995, 4.623, 19.412], [0.726, 5.284, 19.438], [0.988, 2.774, 19.419], [1.736, 6.754, 21.109], [2.741, 2.916, 21.098], [-0.869, 5.942, 21.137], [-0.619, 3.399, 21.102]]}, "structure_relaxed_in_r2scan": {"lattice_angstrom": [[4.614, 2.664, 0.0], [-3.076, 5.327, 0.0], [-1.399, 0.852, 37.265]], "species": ["Ge", "Ge", "Ni", "Ni", "Ni", "Ni", "Ge", "Ge", "Ni", "Ni", "Si", "Si", "Si", "Si", "C", "C", "C", "C", "Si", "Si", "Si", "Si", "C", "C", "C", "C", "Si", "Si", "Si", "Si", "C", "C", "C", "C", "Si", "Si", "Si", "Si", "C", "C", "C", "C", "Si", "Si", "Si", "Si", "C", "C", "C", "C", "Si", "Si", "Si", "Si", "C", "C", "C", "C", "Si", "Si", "Si", "Si", "C", "C", "C", "C", "Si", "Si", "Si", "Si", "C", "C", "C", "C", "Si", "Si", "Si", "Si", "Ni", "Ni", "Ni", "Ge", "Ge", "Ni", "Ni", "Ge", "Ni", "Ge", "Ni", "Ge", "Ge", "Ni", "Ge", "Ni", "Ni", "Ge", "Ni", "Ge", "Ge", "Ni", "Ge", "Ni", "Ni", "Ge", "Ni", "Ge"], "cartesian_positions_angstrom": [[2.176, 4.464, -14.416], [-1.216, 4.966, -14.432], [2.382, 1.953, -14.418], [-0.186, 1.083, -14.373], [0.553, 5.03, -12.782], [-1.508, 3.31, -12.765], [0.702, 2.696, -12.812], [1.122, 7.224, -12.83], [-1.65, 5.928, -12.076], [2.839, 3.619, -12.036], [-1.54, 2.738, -10.468], [0.05, 5.292, -10.475], [1.531, 7.983, -10.348], [1.522, 2.659, -10.353], [-1.504, 6.204, -9.769], [3.081, 3.59, -9.777], [1.532, 6.222, -9.747], [0.005, 3.55, -9.744], [1.535, 6.216, -7.871], [-0.0, 3.553, -7.87], [-1.527, 6.207, -7.87], [3.074, 3.568, -7.875], [3.074, 1.786, -7.253], [0.005, 1.772, -7.254], [1.536, 4.442, -7.244], [-1.539, 4.437, -7.243], [-0.002, 7.106, -5.354], [0.001, 1.774, -5.355], [1.538, 4.441, -5.351], [-1.538, 4.439, -5.351], [1.536, 6.217, -4.721], [1.539, 0.888, -4.721], [3.077, 3.553, -4.72], [0.001, 3.551, -4.722], [1.538, 6.215, -2.832], [1.538, 0.888, -2.832], [3.076, 3.552, -2.832], [0.0, 3.552, -2.832], [3.076, 5.327, -2.209], [0.0, 5.327, -2.209], [0.0, 0.0, -2.209], [1.538, 2.664, -2.209], [3.076, 5.327, -0.315], [0.0, 5.327, -0.315], [0.0, 0.0, -0.315], [1.538, 2.664, -0.315], [1.538, 6.215, 0.315], [1.538, 0.888, 0.315], [3.076, 3.552, 0.315], [0.0, 3.552, 0.315], [1.538, 6.215, 2.203], [1.538, 0.888, 2.203], [3.076, 3.552, 2.203], [0.0, 3.552, 2.203], [0.0, 7.103, 2.826], [0.0, 1.776, 2.826], [1.538, 4.44, 2.826], [-1.538, 4.44, 2.826], [0.004, 7.103, 4.716], [-0.003, 1.771, 4.724], [1.539, 4.436, 4.722], [-1.536, 4.441, 4.713], [1.545, 6.217, 5.344], [1.547, 0.89, 5.345], [3.073, 3.542, 5.369], [-0.006, 3.55, 5.347], [1.556, 6.214, 7.227], [-0.011, 3.548, 7.229], [1.558, 0.902, 7.228], [3.061, 3.541, 7.27], [-3.042, 5.33, 7.843], [0.028, 5.334, 7.85], [3.066, 5.312, 7.876], [1.5, 2.663, 7.888], [0.271, 0.301, 9.677], [0.351, 5.245, 9.712], [2.898, 5.163, 9.789], [1.008, 2.592, 9.77], [-0.472, 3.729, 11.066], [-1.065, 6.219, 11.106], [1.624, 6.664, 11.119], [2.91, 3.042, 11.19], [0.615, 5.196, 12.779], [2.955, 4.733, 12.782], [1.031, 2.767, 12.843], [0.43, 0.512, 12.854], [1.696, 6.746, 14.4], [2.758, 2.961, 14.458], [-0.87, 5.98, 14.522], [-0.642, 3.424, 14.42], [0.415, 0.457, 16.127], [3.003, 4.623, 16.178], [0.751, 5.297, 16.129], [0.973, 2.769, 16.103], [1.746, 6.748, 17.821], [2.748, 2.893, 17.804], [-0.871, 5.937, 17.771], [-0.597, 3.44, 17.8], [0.458, 0.491, 19.48], [2.991, 4.625, 19.44], [0.72, 5.298, 19.482], [0.982, 2.787, 19.483], [1.729, 6.763, 21.129], [2.748, 2.932, 21.157], [-0.864, 5.947, 21.173], [-0.63, 3.398, 21.161]]}}, {"contact_face": "(100)", "contact_strains_percent": [6.0, 3.0], "area_angstrom2": 65.5, "formula": "C64Ge36Ni45Si71", "electron_barrier_eV": 1.53, "hole_barrier_eV": 1.6, "interface_energy_J_per_m2": 1.78, "rough_electron_barrier_at_the_opposite_face_eV": 1.27, "k_mesh": [4, 4, 1], "largest_force_eV_per_angstrom": 0.066, "relaxation_settled": true, "thickest_mixed_layer_angstrom": 0.0, "contact_atoms": 81, "contact_atoms_over_3.6_angstrom_from_the_semiconductors": 56, "structure_from_the_learned_potential": {"lattice_angstrom": [[6.152, 0.0, 0.0], [0.0, 10.655, 0.0], [-0.708, 4.24, 38.388]], "species": ["Ni", "Ni", "Ni", "Ni", "Ni", "Ni", "Ge", "Ge", "Ge", "Ge", "Ge", "Ge", "Ni", "Ni", "Ni", "Ni", "Ni", "Ni", "Ni", "Ni", "Si", "Si", "Si", "Si", "Si", "Si", "Si", "Si", "C", "C", "C", "C", "C", "C", "C", "C", "Si", "Si", "Si", "Si", "Si", "Si", "Si", "Si", "C", "C", "C", "C", "C", "C", "C", "C", "Si", "Si", "Si", "Si", "Si", "Si", "Si", "Si", "C", "C", "C", "C", "C", "C", "C", "C", "Si", "Si", "Si", "Si", "Si", "Si", "Si", "Si", "C", "C", "C", "C", "C", "C", "C", "C", "Si", "Si", "Si", "Si", "Si", "Si", "Si", "Si", "C", "C", "C", "C", "C", "C", "C", "C", "Si", "Si", "Si", "Si", "Si", "Si", "Si", "Si", "C", "C", "C", "C", "C", "C", "C", "C", "Si", "Si", "Si", "Si", "Si", "Si", "Si", "Si", "C", "C", "C", "C", "C", "C", "C", "C", "Si", "Si", "Si", "Si", "Si", "Si", "Si", "Si", "C", "C", "C", "C", "C", "C", "C", "C", "Si", "Si", "Si", "Si", "Ni", "Si", "Si", "Si", "Ni", "Ni", "Ni", "Ni", "Ni", "Ni", "Ge", "Ge", "Ge", "Ge", "Ge", "Ge", "Ni", "Ni", "Ni", "Ni", "Ni", "Ni", "Ge", "Ge", "Ge", "Ge", "Ge", "Ge", "Ni", "Ni", "Ni", "Ni", "Ni", "Ni", "Ge", "Ge", "Ge", "Ge", "Ge", "Ge", "Ni", "Ni", "Ni", "Ni", "Ni", "Ni", "Ge", "Ge", "Ge", "Ge", "Ge", "Ge", "Ni", "Ni", "Ni", "Ni", "Ni", "Ni", "Ge", "Ge", "Ge", "Ge", "Ge", "Ge"], "cartesian_positions_angstrom": [[0.03, 4.367, -14.907], [0.048, 8.08, -14.883], [3.652, 6.228, -14.891], [0.218, 0.904, -14.648], [3.676, 2.796, -14.678], [3.704, 9.667, -14.623], [1.332, 6.202, -14.145], [1.418, 2.769, -13.709], [1.473, 9.668, -13.658], [4.601, 7.739, -13.154], [4.587, 4.698, -13.135], [3.803, 0.89, -13.016], [5.415, 2.502, -12.71], [5.51, 10.0, -12.712], [0.77, 7.72, -12.494], [2.932, 6.161, -12.493], [0.685, 4.74, -12.468], [2.979, 3.236, -12.051], [1.547, 0.9, -12.027], [3.045, 9.067, -11.978], [6.08, 10.616, -10.484], [4.679, 2.649, -10.448], [4.652, 7.987, -10.425], [3.062, 5.375, -10.403], [1.519, 7.944, -10.388], [1.503, 2.69, -10.39], [0.064, 5.341, -10.393], [3.052, 0.043, -10.344], [3.101, 3.56, -9.83], [3.082, 8.88, -9.801], [4.646, 6.219, -9.793], [1.478, 0.894, -9.791], [4.598, 0.894, -9.768], [0.0, 8.88, -9.75], [0.003, 3.563, -9.732], [1.555, 6.218, -9.664], [3.081, 3.552, -7.899], [4.626, 6.225, -7.883], [4.607, 0.891, -7.876], [1.515, 0.89, -7.88], [3.082, 8.882, -7.879], [-0.002, 8.879, -7.865], [6.153, 3.557, -7.854], [1.546, 6.218, -7.823], [3.063, 1.778, -7.275], [1.54, 9.77, -7.265], [4.609, 4.445, -7.263], [4.61, 9.772, -7.256], [3.091, 7.115, -7.246], [6.141, 1.774, -7.251], [1.549, 4.43, -7.243], [0.001, 7.108, -7.231], [3.083, 7.109, -5.35], [4.612, 9.77, -5.355], [3.073, 1.779, -5.362], [4.611, 4.442, -5.357], [-0.001, 7.106, -5.345], [1.539, 9.77, -5.357], [-0.004, 1.776, -5.352], [1.543, 4.436, -5.349], [4.614, 6.215, -4.718], [-0.0, 8.884, -4.724], [4.609, 0.89, -4.727], [-0.001, 3.552, -4.726], [1.542, 6.216, -4.724], [3.076, 8.883, -4.722], [1.537, 0.89, -4.727], [3.078, 3.55, -4.723], [4.614, 6.215, -2.832], [0.0, 8.879, -2.832], [4.614, 0.888, -2.832], [0.0, 3.552, -2.832], [1.538, 6.215, -2.832], [3.076, 8.879, -2.832], [1.538, 0.888, -2.832], [3.076, 3.552, -2.832], [6.152, 5.327, -2.209], [1.538, 7.991, -2.209], [0.0, 0.0, -2.209], [1.538, 2.664, -2.209], [3.076, 5.327, -2.209], [4.614, 7.991, -2.209], [3.076, 10.655, -2.209], [4.614, 2.664, -2.209], [6.152, 5.327, -0.315], [1.538, 7.991, -0.315], [0.0, 0.0, -0.315], [1.538, 2.664, -0.315], [3.076, 5.327, -0.315], [4.614, 7.991, -0.315], [3.076, 10.655, -0.315], [4.614, 2.664, -0.315], [4.614, 6.215, 0.315], [0.0, 8.879, 0.315], [4.614, 0.888, 0.315], [0.0, 3.552, 0.315], [1.538, 6.215, 0.315], [3.076, 8.879, 0.315], [1.538, 0.888, 0.315], [3.076, 3.552, 0.315], [4.614, 6.215, 2.203], [0.0, 8.879, 2.203], [4.614, 0.888, 2.203], [0.0, 3.552, 2.203], [1.538, 6.215, 2.203], [3.076, 8.879, 2.203], [1.538, 0.888, 2.203], [3.076, 3.552, 2.203], [3.076, 7.103, 2.826], [4.614, 9.767, 2.826], [3.076, 1.776, 2.826], [4.614, 4.44, 2.826], [0.0, 7.103, 2.826], [1.538, 9.767, 2.826], [0.0, 1.776, 2.826], [1.538, 4.44, 2.826], [3.071, 7.107, 4.721], [4.608, 9.765, 4.719], [3.089, 1.773, 4.724], [4.603, 4.442, 4.718], [0.001, 7.097, 4.725], [1.534, 9.772, 4.728], [0.017, 1.771, 4.719], [1.533, 4.44, 4.718], [4.604, 6.221, 5.352], [-0.012, 8.871, 5.357], [4.637, 0.884, 5.342], [-0.01, 3.549, 5.329], [1.545, 6.211, 5.369], [3.065, 8.881, 5.354], [1.559, 0.891, 5.374], [3.064, 3.551, 5.357], [6.125, 3.554, 7.204], [6.125, 8.856, 7.241], [4.598, 6.218, 7.242], [3.043, 3.552, 7.249], [3.059, 8.914, 7.249], [1.547, 6.196, 7.273], [4.642, 0.872, 7.236], [1.611, 0.894, 7.291], [6.141, 5.333, 7.804], [1.513, 7.983, 7.859], [4.588, 2.664, 7.825], [0.062, 10.629, 7.848], [1.488, 2.678, 7.886], [3.15, 0.008, 7.898], [4.563, 7.984, 7.892], [3.088, 5.308, 7.913], [5.976, 5.061, 9.661], [4.348, 2.37, 9.669], [1.442, 8.017, 9.729], [0.404, 10.581, 9.691], [4.194, 0.028, 9.711], [1.141, 2.988, 9.753], [4.224, 8.255, 9.758], [3.525, 5.202, 9.786], [2.229, 9.9, 10.894], [5.954, 1.587, 10.996], [5.939, 8.873, 11.034], [2.882, 6.985, 11.044], [2.927, 3.373, 11.033], [0.532, 6.492, 11.188], [4.541, 10.533, 12.024], [4.797, 7.047, 12.341], [4.937, 3.357, 12.346], [1.786, 1.489, 12.255], [1.909, 5.053, 12.307], [1.567, 8.652, 12.688], [5.896, 5.201, 13.403], [5.618, 1.406, 13.523], [5.496, 8.965, 13.573], [2.89, 10.464, 13.612], [2.868, 3.234, 13.54], [2.805, 6.893, 13.593], [0.673, 3.296, 14.539], [0.624, 7.0, 14.674], [0.73, 10.489, 14.715], [3.776, 1.58, 15.014], [3.833, 5.098, 14.832], [3.718, 8.682, 15.058], [6.002, 1.622, 16.042], [6.013, 5.096, 15.967], [5.967, 8.72, 16.067], [2.538, 3.389, 16.036], [2.571, 6.856, 16.07], [2.551, 10.485, 16.146], [4.764, 3.382, 17.074], [4.788, 6.885, 17.087], [4.776, 10.489, 17.175], [1.698, 1.626, 17.528], [1.687, 5.124, 17.497], [1.705, 8.66, 17.504], [5.597, 1.641, 18.546], [5.6, 5.129, 18.525], [5.606, 8.653, 18.543], [2.962, 3.389, 18.581], [2.946, 6.882, 18.58], [2.888, 10.476, 18.611], [0.714, 3.39, 19.608], [0.701, 6.884, 19.604], [0.637, 10.473, 19.629], [3.74, 1.627, 20.033], [3.816, 5.135, 20.046], [3.73, 8.658, 20.017], [5.986, 1.645, 21.038], [6.106, 5.133, 21.117], [5.974, 8.639, 21.02], [2.515, 3.457, 21.141], [2.513, 6.818, 21.123], [2.514, 10.479, 21.06], [4.752, 3.458, 22.168], [4.746, 6.814, 22.149], [4.778, 10.466, 22.058], [1.7, 1.634, 22.496], [1.746, 5.139, 22.703], [1.702, 8.656, 22.463]]}, "structure_relaxed_in_r2scan": {"lattice_angstrom": [[6.152, 0.0, 0.0], [0.0, 10.655, 0.0], [-0.702, 4.255, 38.325]], "species": ["Ni", "Ni", "Ni", "Ni", "Ni", "Ni", "Ge", "Ge", "Ge", "Ge", "Ge", "Ge", "Ni", "Ni", "Ni", "Ni", "Ni", "Ni", "Ni", "Ni", "Si", "Si", "Si", "Si", "Si", "Si", "Si", "Si", "C", "C", "C", "C", "C", "C", "C", "C", "Si", "Si", "Si", "Si", "Si", "Si", "Si", "Si", "C", "C", "C", "C", "C", "C", "C", "C", "Si", "Si", "Si", "Si", "Si", "Si", "Si", "Si", "C", "C", "C", "C", "C", "C", "C", "C", "Si", "Si", "Si", "Si", "Si", "Si", "Si", "Si", "C", "C", "C", "C", "C", "C", "C", "C", "Si", "Si", "Si", "Si", "Si", "Si", "Si", "Si", "C", "C", "C", "C", "C", "C", "C", "C", "Si", "Si", "Si", "Si", "Si", "Si", "Si", "Si", "C", "C", "C", "C", "C", "C", "C", "C", "Si", "Si", "Si", "Si", "Si", "Si", "Si", "Si", "C", "C", "C", "C", "C", "C", "C", "C", "Si", "Si", "Si", "Si", "Si", "Si", "Si", "Si", "C", "C", "C", "C", "C", "C", "C", "C", "Si", "Si", "Si", "Si", "Ni", "Si", "Si", "Si", "Ni", "Ni", "Ni", "Ni", "Ni", "Ni", "Ge", "Ge", "Ge", "Ge", "Ge", "Ge", "Ni", "Ni", "Ni", "Ni", "Ni", "Ni", "Ge", "Ge", "Ge", "Ge", "Ge", "Ge", "Ni", "Ni", "Ni", "Ni", "Ni", "Ni", "Ge", "Ge", "Ge", "Ge", "Ge", "Ge", "Ni", "Ni", "Ni", "Ni", "Ni", "Ni", "Ge", "Ge", "Ge", "Ge", "Ge", "Ge", "Ni", "Ni", "Ni", "Ni", "Ni", "Ni", "Ge", "Ge", "Ge", "Ge", "Ge", "Ge"], "cartesian_positions_angstrom": [[0.064, 4.344, -14.904], [0.037, 8.061, -14.87], [3.646, 6.251, -14.887], [0.245, 0.922, -14.632], [3.703, 2.809, -14.671], [3.733, 9.58, -14.635], [1.302, 6.191, -14.087], [1.443, 2.76, -13.702], [1.483, 9.69, -13.701], [4.605, 7.748, -13.096], [4.614, 4.677, -13.147], [3.791, 0.862, -13.076], [5.415, 2.447, -12.686], [5.538, 10.057, -12.702], [0.804, 7.789, -12.497], [2.951, 6.123, -12.491], [0.702, 4.655, -12.457], [2.983, 3.267, -12.026], [1.52, 0.923, -12.006], [3.045, 9.177, -11.998], [6.063, 10.609, -10.484], [4.683, 2.645, -10.444], [4.652, 7.977, -10.445], [3.054, 5.373, -10.403], [1.523, 7.938, -10.401], [1.488, 2.704, -10.385], [0.056, 5.327, -10.417], [3.05, 0.042, -10.325], [3.1, 3.555, -9.823], [3.081, 8.868, -9.809], [4.644, 6.214, -9.794], [1.469, 0.891, -9.8], [4.593, 0.895, -9.759], [-0.003, 8.877, -9.757], [-0.009, 3.56, -9.711], [1.545, 6.214, -9.672], [3.081, 3.55, -7.901], [4.629, 6.221, -7.891], [4.604, 0.89, -7.873], [1.508, 0.89, -7.885], [3.082, 8.876, -7.888], [-0.004, 8.877, -7.873], [6.149, 3.555, -7.848], [1.543, 6.218, -7.832], [3.058, 1.777, -7.272], [1.541, 9.77, -7.27], [4.607, 4.445, -7.256], [4.609, 9.771, -7.254], [3.092, 7.111, -7.248], [6.139, 1.775, -7.242], [1.548, 4.433, -7.242], [0.0, 7.11, -7.231], [3.083, 7.109, -5.353], [4.61, 9.769, -5.355], [3.068, 1.779, -5.362], [4.61, 4.444, -5.355], [-0.001, 7.106, -5.347], [1.539, 9.768, -5.36], [-0.004, 1.775, -5.35], [1.543, 4.437, -5.35], [4.614, 6.216, -4.718], [-0.0, 8.883, -4.724], [4.607, 0.89, -4.726], [-0.002, 3.553, -4.725], [1.542, 6.216, -4.723], [3.075, 8.881, -4.723], [1.536, 0.887, -4.726], [3.078, 3.549, -4.721], [4.614, 6.215, -2.832], [0.0, 8.879, -2.832], [4.614, 0.888, -2.832], [0.0, 3.552, -2.832], [1.538, 6.215, -2.832], [3.076, 8.879, -2.832], [1.538, 0.888, -2.832], [3.076, 3.552, -2.832], [6.152, 5.327, -2.209], [1.538, 7.991, -2.209], [0.0, 0.0, -2.209], [1.538, 2.664, -2.209], [3.076, 5.327, -2.209], [4.614, 7.991, -2.209], [3.076, 10.655, -2.209], [4.614, 2.664, -2.209], [6.152, 5.327, -0.315], [1.538, 7.991, -0.315], [0.0, 0.0, -0.315], [1.538, 2.664, -0.315], [3.076, 5.327, -0.315], [4.614, 7.991, -0.315], [3.076, 10.655, -0.315], [4.614, 2.664, -0.315], [4.614, 6.215, 0.315], [0.0, 8.879, 0.315], [4.614, 0.888, 0.315], [0.0, 3.552, 0.315], [1.538, 6.215, 0.315], [3.076, 8.879, 0.315], [1.538, 0.888, 0.315], [3.076, 3.552, 0.315], [4.614, 6.215, 2.203], [0.0, 8.879, 2.203], [4.614, 0.888, 2.203], [0.0, 3.552, 2.203], [1.538, 6.215, 2.203], [3.076, 8.879, 2.203], [1.538, 0.888, 2.203], [3.076, 3.552, 2.203], [3.076, 7.103, 2.826], [4.614, 9.767, 2.826], [3.076, 1.776, 2.826], [4.614, 4.44, 2.826], [0.0, 7.103, 2.826], [1.538, 9.767, 2.826], [0.0, 1.776, 2.826], [1.538, 4.44, 2.826], [3.068, 7.105, 4.722], [4.606, 9.763, 4.723], [3.086, 1.77, 4.729], [4.601, 4.44, 4.72], [-0.0, 7.096, 4.726], [1.533, 9.769, 4.732], [0.013, 1.766, 4.724], [1.533, 4.438, 4.72], [4.602, 6.218, 5.348], [-0.014, 8.869, 5.356], [4.632, 0.878, 5.353], [-0.012, 3.544, 5.329], [1.544, 6.209, 5.365], [3.063, 8.878, 5.361], [1.558, 0.887, 5.379], [3.064, 3.549, 5.361], [6.128, 3.544, 7.2], [6.121, 8.86, 7.243], [4.595, 6.216, 7.235], [3.041, 3.547, 7.256], [3.05, 8.904, 7.26], [1.545, 6.192, 7.267], [4.637, 0.864, 7.252], [1.608, 0.891, 7.298], [6.14, 5.324, 7.794], [1.499, 7.974, 7.862], [4.588, 2.655, 7.834], [0.065, 10.63, 7.852], [1.487, 2.675, 7.896], [3.144, -0.005, 7.92], [4.56, 7.98, 7.888], [3.088, 5.306, 7.914], [5.983, 5.06, 9.639], [4.366, 2.364, 9.67], [1.39, 7.991, 9.721], [0.351, 10.576, 9.712], [4.192, 0.003, 9.772], [1.151, 2.983, 9.767], [4.255, 8.227, 9.754], [3.512, 5.212, 9.794], [2.21, 9.845, 10.825], [5.938, 1.612, 11.009], [5.905, 8.863, 11.052], [2.866, 7.004, 11.041], [2.962, 3.369, 11.039], [0.45, 6.512, 11.171], [4.609, 10.548, 12.123], [4.744, 7.059, 12.423], [4.911, 3.31, 12.456], [1.812, 1.544, 12.222], [1.89, 5.079, 12.197], [1.61, 8.663, 12.676], [5.936, 5.204, 13.386], [5.794, 1.415, 13.52], [5.597, 8.928, 13.581], [2.816, 10.5, 13.559], [2.796, 3.344, 13.53], [2.725, 6.844, 13.593], [0.673, 3.322, 14.619], [0.625, 7.009, 14.724], [0.74, 10.462, 14.833], [3.798, 1.633, 14.893], [3.854, 5.113, 14.804], [3.691, 8.665, 14.948], [5.931, 1.621, 16.02], [5.97, 5.138, 15.958], [5.856, 8.692, 16.054], [2.615, 3.41, 16.02], [2.623, 6.844, 16.049], [2.697, 10.504, 16.09], [4.788, 3.393, 17.068], [4.783, 6.877, 17.133], [4.806, 10.5, 17.223], [1.727, 1.632, 17.42], [1.69, 5.127, 17.454], [1.712, 8.675, 17.371], [5.669, 1.665, 18.514], [5.64, 5.113, 18.506], [5.67, 8.667, 18.517], [2.946, 3.397, 18.544], [2.881, 6.896, 18.546], [2.82, 10.464, 18.556], [0.737, 3.391, 19.587], [0.694, 6.885, 19.586], [0.63, 10.489, 19.591], [3.732, 1.616, 19.929], [3.826, 5.147, 19.981], [3.726, 8.668, 19.918], [5.961, 1.632, 20.991], [6.107, 5.128, 21.076], [5.958, 8.664, 20.976], [2.554, 3.457, 21.09], [2.56, 6.831, 21.069], [2.533, 10.472, 20.994], [4.776, 3.45, 22.097], [4.777, 6.831, 22.067], [4.78, 10.466, 22.007], [1.695, 1.626, 22.418], [1.796, 5.144, 22.642], [1.724, 8.673, 22.41]]}}], "notes_on_the_results": {"notes": ["the search could add or remove atoms at the chemical potentials given, as if from a reservoir, and the interface energy includes what that gained; had the two crystals been their only source, with pure elements left over, the same cells would give 2.32 J/m², or less if those elements reacted in turn"]}, "run_times": ["structure search with the learned potential PET-MAD, 2 runs (106 to 216 atoms): 526 to 960 s each on 16 vCPUs (AMD EPYC).", "r²SCAN relaxation in our DFT code, 2 runs (106 to 216 atoms): 146 to 278 s each on 16 vCPUs (AMD EPYC).", "r²SCAN single point in our DFT code (106 atoms): 370 s on 16 vCPUs (AMD EPYC).", "r²SCAN single point in our DFT code (216 atoms): 266 s on 16 vCPUs (AMD EPYC)."]}